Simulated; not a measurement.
{"formula": "Ta3MnRu2", "space_group": "Cmmm", "property": "Mössbauer parameters", "of": {"nucleus": "99Ru"}, "method": {"name": "r²SCAN", "program": "dft", "known_error": "In our tests its isomer shifts missed 11 measured ones by 0.06 mm/s on average, of a range of 1.9."}, "notes": ["The parameters are for atoms at rest. Velocities are for the γ ray of 89.4 keV. The coupling is eQVzz, for the excited level's tabulated quadrupole moment Q of +231 mb (Stone, IAEA, INDC(NDS)-0833, 2021). A site's number counts its element's sites in the structure's order.", "The hyperfine field rests on the calculated magnetic order, leaves out its orbital and dipolar parts, which can be as large, and isn't given as a value. In our tests on two oxides, with parallel spins, it was 0.9 and 2.9 times the measured one.", "The isomer shift is against Ru metal, from the density at the nucleus by a straight line that is fitted to the measured shifts of 11 sites. Four of those are complex ions, which we calculated in salts of our own choice. We haven't compared this nucleus's calculated couplings with measured ones.", "Spin–orbit coupling is left out, which can move the gradients at and beside Ta. In our tests it moved some heavy elements' by next to nothing, and Bi's in Bi₂Se₃ by over half.", "The gradients are those of the magnetic state, whose order, uneven filling of the orbitals or slight distortion can give a site a gradient or an asymmetry that the structure's symmetry forbids.", "Where the asymmetry is near 1, the signs and Vzz's axis say little.", "The remaining notes are on the crystal's structure and ground state.", "r²SCAN can give a metal moments that are too large, or that the real one lacks, and can choose the wrong order."], "caution": "Some of these results are doubtful; see the notes after them.", "structure": {"cell": {"a": 4.41, "b": 13.265, "c": 6.253}, "sites": [["Ta", "4k", 0, 0, 0.2441], ["Ta", "8n", 0, 0.3293, 0.2381], ["Mn", "4i", 0, 0.1614, 0], ["Ru", "2b", 0.5, 0, 0], ["Ru", "2c", 0.5, 0, 0.5], ["Ru", "4j", 0, 0.1656, 0.5]], "relaxed_in": "r²SCAN", "starting_structure": "a calculated one from the Alexandria database"}, "values": {"sites": {"Ru1": {"isomer_shift_mm_per_s": 0.15, "quadrupole_coupling_mm_per_s": 0.35, "Vzz_1e21_V_per_m2": 4.51, "asymmetry": 0.31, "Vzz_axis": "along c", "contact_hyperfine_field_T": null}, "Ru2": {"isomer_shift_mm_per_s": -0.09, "quadrupole_coupling_mm_per_s": 0.11, "Vzz_1e21_V_per_m2": 1.38, "asymmetry": 0.97, "contact_hyperfine_field_T": null}, "Ru3": {"isomer_shift_mm_per_s": 0.0, "quadrupole_coupling_mm_per_s": -0.23, "Vzz_1e21_V_per_m2": -3.03, "asymmetry": 0.26, "Vzz_axis": "along c", "contact_hyperfine_field_T": null}}, "mean_isomer_shift_mm_per_s": 0.01}, "ground_state": {"method": "r²SCAN", "program": "dft", "energy_above_hull_meV_per_atom": 62, "magnetic_order": "ferromagnetic", "kind_of_order_is_decided_in_this_method": false}, "notes_on_the_results": {"notes": ["At Ru1 the calculation gives a contact hyperfine field of −6.4 T, counted as positive along the crystal's net spin moment.", "At Ru2 the asymmetry is so near 1 that the quadrupole coupling and Vzz have no sign.", "At Ru2 the calculation gives a contact hyperfine field of −0.4 T, counted as positive along the crystal's net spin moment.", "At Ru3 the calculation gives a contact hyperfine field of −6.0 T, counted as positive along the crystal's net spin moment.", "By Löwdin's projections, Ru1's d orbitals hold 7.30 electrons, and dxy + dx²−y² − (dxz + dyz)/2 − dz² is −0.01, with z along the axis of Vzz; Ru2's d orbitals hold 7.36 electrons, and dxy + dx²−y² − (dxz + dyz)/2 − dz² is −0.03, with z along the axis of Vzz; Ru3's d orbitals hold 7.34 electrons, and dxy + dx²−y² − (dxz + dyz)/2 − dz² is +0.02, with z along the axis of Vzz. These counts move charge from anions to cations, so they compare only between sites with like neighbours, and to about 0.03 electron. A positive imbalance makes Vzz more positive, but uneven p orbitals, which aren't counted, often outweigh it.", "The remaining notes are on the crystal's structure and ground state.", "The magnetic order is undecided, since the lowest states are too close to rank with confidence."]}, "run_times": {"this_property": ["r²SCAN single point with electric field gradients, 2 runs (12 atoms, spin-polarised): 74 s (480 k-points) and 3.0 min (1,050 k-points) on 16 vCPUs (Intel Xeon).", "r²SCAN single point (12 atoms, 480 k-points, spin-polarised): 98 s on 16 vCPUs (Intel Xeon).", "Together these used 94 vCPU-minutes."]}}